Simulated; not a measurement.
{"material": "amorphous HfAl₂O₅", "defect": "Ge in place of Al", "method": "These results are calculated by density functional theory, in the hybrid HSE06 unless a key names another functional. The film is modelled by 6 periodic cells, with no surface, which were chosen from 8 for a low energy and a wide gap. First the learned potential PET-MAD-S 1.6 quenched them from the melt at about 70 K/ps, with springs to keep hot anions from pairing. r²SCAN then aged each by keeping whichever of over 100 local disturbances lowered it, and r²SCAN+rVV10 relaxed it to zero stress. Plain r²SCAN then relaxed its atoms once more. Each site is a random Al atom of a cell. The film only relaxes about the defect, and isn't melted or annealed with it, so an impurity that was there during growth may be bonded otherwise. Our plane-wave PAW DFT code relaxed each charge at fixed volume and spin, first in r²SCAN (500 eV) from distorted starts and from the neighbouring charges' structures, and then in HSE06 (450 eV) from the best of those, at the k-point (¼, ¼, ¼), with Γ too for the band edges. Spin–orbit coupling and zero-point motion are left out. Charged cells have Kumagai and Oba's correction, and vertical levels that of Gake et al., both in our own code, with the film's dielectric constants from perturbation theory in r²SCAN, at Γ in one to three of its cells.", "known_error": "In our tests, mostly on vacancies, H and main-group guests in oxides and nitrides, a site's thermodynamic level in HSE06 moved by 0.05 eV in VASP at the same structures (root mean square), by 0.2 in a cell four times as large, and by 0.2 with 60% more starts, which moved a mean of six sites by 0.1. Most hardly moved, and a few by 1 eV or more. Those starts moved HSE06's vertical levels by 0.4 eV, and formation energies in both HSE06 and r²SCAN by 0.2, apart from two sites in Si₃N₄. Where we compared them, HSE06's gaps of such cells lay from about 1.5 eV under measured ones (SiO₂ and AlN) to about 1 over (Nb₂O₅), so whether a level near an edge is in a real film's gap isn't settled.", "check_against_measurements": "In HSE06, eleven vertical levels in amorphous oxides were 0.9 eV from measured absorption, photoemission and detrapping energies (root mean square), which misses our bar of 0.6, though an absorption also has the attraction that these leave out. The error in a change was 1.2 eV, against 2.1 for predicting none. HSE06's thermodynamic levels in two silicate glasses failed against redox potentials in melts: under 80% of pairs were in order, and changes were worse than predicting none. A melt compensates each charge and these cells don't, and the errors follow the defect's charge, by about 1 eV for each unit.", "definitions": "A level is the Fermi level at which two relaxed charges are equal in energy, whatever barrier lies between them. A vertical level keeps the atoms of its first charge, and has no attraction between electron and hole. Each method's edges are its own highest filled and lowest empty levels of the same cell with nothing added. They can be tail states, and they and the film's own traps can lie on the miscoordinated atoms that a fast quench leaves. U is the level at which a charge gains an electron less that at which it loses one. It is given only at sites where every carrier is on or beside the defect, and the spin on the Ge changes in both steps with no bond between anions made or broken, so its mean needn't be the difference of the mean levels. A carrier counts as spread if under about half of it lies in a sphere of 15 atoms' volume. So small a cell can't hold a shallow, hydrogen-like state. A state with no unpaired electron is spin-restricted. Each method has its own state of each charge, which is the lowest that it found, except that one with a spread carrier has to be 0.7 eV lower to count, and one with a carrier trapped elsewhere 0.5 eV. Charges that weren't tried can be lower, as the film itself can trap further carriers. A bond is any contact within 0.45 Å of the covalent radii's sum that no third atom bridges at over 80°. Formation energies have the Fermi level at the method's own valence edge, and exchange atoms with Ge and fcc Al. They leave out what the glass itself gained, where undoing the defect shows a gain. If the Ge held all the change, its formal valence would be the charge plus 3. An atom's spin or share is that in its Voronoi cell.", "charges_tried": ["+1", "0", "−1"], "site": "3 of 6", "place_angstrom": [3.35, 7.82, 2.44], "bonds_of_the_Al_that_was_there_in_r2scan": "O at 1.78, O at 1.80, O at 1.84, O at 1.85, O at 1.92 Å", "the_host_cells_atoms_by_number_of_bonds_in_r2scan": {"Al": {"4": 9, "5": 15, "6": 4}, "Hf": {"6": 4, "7": 8, "8": 2}, "O": {"2": 1, "3": 47, "4": 22}}, "structure_before_relaxing_made_from_the_r2scan_host": {"lattice_angstrom": [[10.481, 0.263, -0.038], [0.264, 10.59, -0.136], [-0.039, -0.135, 10.837]], "positions_angstrom": {"Al1": [2.54, 3.18, 4.39], "Al2": [7.61, 3.88, 3.61], "Al3": [4.09, 4.8, 6.17], "Al4": [2.14, 8.14, 10.09], "Al5": [4.67, 5.15, 3.28], "Al6": [9.76, 1.92, 10.57], "Al7": [1.59, 0.49, 8.94], "Al8": [3.72, 10.26, 3.5], "Al9": [9.7, 6.68, 6.04], "Al10": [6.31, 9.16, 2.06], "Al11": [3.95, 3.42, 10.56], "Al12": [9.69, 4.06, 1.84], "Al13": [10.24, 7.91, 8.89], "Al14": [7.59, 6.3, 1.47], "Al15": [4.96, 1.39, 8.42], "Al16": [0.6, 8.87, 3.81], "Al17": [2.54, 2.82, 7.79], "Al18": [7.03, 5.8, 5.54], "Al19": [2.71, 5.88, 8.88], "Al20": [9.65, 8.5, 0.91], "Al21": [8.26, 8.24, 3.76], "Al22": [1.1, 8.61, 6.72], "Al23": [0.82, 0.79, 4.53], "Al24": [1.73, 5.48, 1.15], "Al25": [1.81, 6.0, 4.28], "Al26": [3.59, 10.35, 6.35], "Al27": [10.05, 3.88, 5.13], "Hf28": [7.59, 8.49, 7.12], "Hf29": [4.67, 6.72, 10.85], "Hf30": [1.92, 1.95, 1.38], "Hf31": [9.55, 1.03, 7.12], "Hf32": [7.17, 3.52, 10.49], "Hf33": [4.58, 7.74, 7.24], "Hf34": [7.5, 0.05, 9.79], "Hf35": [8.48, 0.85, 2.29], "Hf36": [7.74, 6.49, 9.3], "Hf37": [5.11, 1.92, 2.23], "Hf38": [4.42, 10.18, 0.06], "Hf39": [10.28, 4.29, 8.42], "Hf40": [7.05, 3.12, 7.06], "Hf41": [6.4, 0.3, 5.38], "O42": [5.92, 7.19, 5.9], "O43": [7.96, 4.56, 1.71], "O44": [9.86, 8.2, 7.03], "O45": [2.31, 8.97, 3.36], "O46": [3.54, 5.99, 7.27], "O47": [9.78, 6.16, 9.02], "O48": [5.51, 3.45, 0.78], "O49": [1.46, 7.47, 8.39], "O50": [1.8, 4.37, 8.51], "O51": [10.19, 2.38, 1.48], "O52": [0.83, 7.2, 5.14], "O53": [5.82, 8.59, 0.39], "O54": [3.98, 3.45, 3.28], "O55": [5.61, 10.54, 9.31], "O56": [8.08, 6.46, 7.06], "O57": [5.83, 0.27, 1.38], "O58": [9.23, 0.88, 9.25], "O59": [10.29, 5.06, 6.48], "O60": [0.83, 10.07, 7.77], "O61": [8.57, 6.69, 4.64], "O62": [2.51, 3.87, 0.84], "O63": [0.13, 5.12, 1.5], "O64": [9.0, 2.91, 7.6], "O65": [8.76, 10.03, 0.68], "O66": [7.3, 4.57, 8.74], "O67": [1.02, 1.2, 10.51], "O68": [7.99, 1.82, 0.42], "O69": [9.35, 3.62, 10.21], "O70": [10.23, 0.31, 3.19], "O71": [5.78, 4.56, 6.37], "O72": [2.15, 6.3, 10.61], "O73": [7.14, 7.6, 2.54], "O74": [0.38, 8.28, 10.57], "O75": [5.58, 1.7, 6.75], "O76": [7.02, 2.29, 3.01], "O77": [7.91, 10.47, 7.52], "O78": [7.94, 1.5, 5.73], "O79": [4.77, 8.89, 3.0], "O80": [2.9, 8.75, 6.54], "O81": [3.98, 2.82, 8.86], "O82": [4.47, 6.33, 1.99], "O83": [0.94, 2.09, 8.15], "O84": [2.09, 6.49, 2.61], "O85": [7.81, 9.14, 5.25], "O86": [3.59, 5.64, 4.64], "O87": [0.47, 9.8, 5.34], "O88": [3.74, 1.65, 11.16], "O89": [6.23, 7.64, 8.49], "O90": [0.09, 1.95, 5.62], "O91": [8.02, 4.15, 5.43], "O92": [2.73, 9.84, 9.73], "O93": [4.16, 5.06, 9.86], "O94": [9.83, 8.37, 2.75], "O95": [8.5, 8.55, 9.11], "O96": [3.12, 0.86, 7.83], "O97": [5.28, 9.72, 6.41], "O98": [4.96, 0.77, 4.01], "O99": [6.61, 2.11, 9.07], "O100": [3.21, 0.46, 2.07], "O101": [6.57, 5.88, 0.04], "O102": [3.09, 3.32, 6.12], "O103": [1.64, 2.03, 3.42], "O104": [3.3, 8.44, 0.77], "O105": [1.22, 4.37, 4.44], "O106": [2.6, 0.41, 5.05], "O107": [7.59, 10.04, 3.11], "O108": [8.67, 7.14, 0.4], "O109": [3.78, 7.56, 9.22], "O110": [6.33, 5.11, 3.8], "O111": [9.38, 3.67, 3.52], "Ge112": [3.35, 7.82, 2.44]}}, "gap_in_hse06_ev": 5.73, "gap_in_r2scan_ev": 4.53, "levels": [{"charges": "+1/0", "above_valence_edge_in_hse06_ev": 4.25, "below_conduction_edge_in_hse06_ev": 1.48, "above_valence_edge_in_r2scan_ev": 3.33}, {"charges": "0/−1", "above_valence_edge_in_hse06_ev": 3.61, "below_conduction_edge_in_hse06_ev": 2.12, "above_valence_edge_in_r2scan_ev": 2.86}, {"charges": "+1/−1", "above_valence_edge_in_hse06_ev": 3.93, "below_conduction_edge_in_hse06_ev": 1.8, "above_valence_edge_in_r2scan_ev": 3.1}], "vertical_levels": [{"from_charge": "0", "to_charge": "+1", "above_valence_edge_in_hse06_ev": 2.2, "below_conduction_edge_in_hse06_ev": 3.53}, {"from_charge": "0", "to_charge": "−1", "above_valence_edge_in_hse06_ev": 5.56, "below_conduction_edge_in_hse06_ev": 0.17}, {"from_charge": "−1", "to_charge": "0", "above_valence_edge_in_hse06_ev": 1.12, "below_conduction_edge_in_hse06_ev": 4.61}], "u_by_charge_in_hse06_ev": {"0": -0.64}, "states_in_hse06": [{"charge": "+1", "unpaired_electrons": 0, "lowest_of_the_charges_tried_at_fermi_levels": "below 3.93 eV", "formation_energy_in_r2scan_ev": 2.4, "correction_included_in_hse06_ev": 0.24, "bonds_of_the_added_Ge": "O at 1.77, O at 1.79, O at 1.84, O at 1.84, O at 1.90 Å", "unpaired_electrons_tried_in_either_method": [0], "starts": {"HSE06": 1, "r²SCAN": 7}, "largest_force_ev_per_angstrom": 0.024}, {"charge": "0", "unpaired_electrons": 1, "carriers": "on or beside the defect", "formation_energy_in_r2scan_ev": 5.73, "bonds_of_the_added_Ge": "O at 1.86, O at 1.86, O at 1.94, O at 1.96, O at 2.17 Å", "atoms_with_most_spin": [{"atom": "Ge112", "spin": 0.45}, {"atom": "O79", "spin": 0.12, "from_the_added_atom_angstrom": 1.9, "bonds": "Al at 1.79, Al at 1.81, Ge at 1.94 Å"}, {"atom": "O84", "spin": 0.12, "from_the_added_atom_angstrom": 2.0, "bonds": "Al at 1.77, Al at 1.80, Ge at 1.96 Å"}], "unpaired_electrons_tried_in_either_method": [1], "starts": {"HSE06": 1, "r²SCAN": 10}, "largest_force_ev_per_angstrom": 0.032, "relaxed_positions_of_atoms_that_moved_over_0.15_angstrom": {"O45": [2.24, 9.15, 3.3], "O79": [4.82, 9.06, 3.02], "O82": [4.47, 6.11, 1.9], "Ge112": [3.38, 7.82, 2.65]}}, {"charge": "−1", "unpaired_electrons": 0, "carriers": "on or beside the defect", "lowest_of_the_charges_tried_at_fermi_levels": "above 3.93 eV", "formation_energy_in_r2scan_ev": 8.59, "correction_included_in_hse06_ev": 0.03, "bonds_of_the_added_Ge": "O at 1.86, O at 1.90, O at 1.93 Å", "other_minima": [{"uncorrected_energy_over_this_in_hse06_ev": 0.16, "unpaired_electrons": 0}], "unpaired_electrons_tried_in_either_method": [0, 2], "starts": {"HSE06": 2, "r²SCAN": 19}, "largest_force_ev_per_angstrom": 0.039, "relaxed_positions_of_atoms_that_moved_over_0.15_angstrom": {"Al5": [4.52, 5.22, 3.23], "Al7": [1.64, 0.5, 9.09], "Al8": [3.69, 10.67, 3.47], "Al11": [3.81, 3.29, 10.38], "Al12": [9.62, 4.27, 1.79], "Al14": [7.09, 6.34, 1.49], "Al20": [9.49, 8.43, 0.91], "Al24": [1.76, 5.31, 1.07], "Al25": [1.97, 5.91, 4.11], "Hf30": [1.82, 1.89, 1.27], "Hf37": [5.28, 2.04, 2.33], "O43": [7.83, 4.66, 1.69], "O44": [9.99, 8.11, 6.96], "O45": [2.14, 9.51, 3.17], "O48": [5.35, 3.22, 0.6], "O51": [10.2, 2.6, 1.47], "O52": [0.95, 7.23, 4.71], "O62": [2.32, 3.69, 0.59], "O63": [0.13, 5.33, 1.5], "O67": [0.76, 0.87, 10.65], "O70": [10.09, 0.45, 3.28], "O73": [7.1, 7.77, 2.58], "O76": [7.13, 2.39, 3.03], "O79": [4.76, 9.26, 3.03], "O81": [4.09, 2.95, 8.64], "O82": [5.19, 6.15, 1.9], "O83": [0.98, 2.09, 8.32], "O84": [2.69, 5.55, 2.51], "O88": [3.28, 1.49, 10.54], "O93": [4.02, 5.01, 9.94], "O98": [4.97, 0.98, 4.08], "O100": [3.43, 0.75, 1.94], "O101": [6.46, 5.81, -0.17], "O103": [1.76, 1.9, 3.4], "O107": [7.49, 10.22, 3.16], "O108": [8.39, 7.14, 0.44], "O111": [9.39, 3.94, 3.5], "Ge112": [3.34, 8.09, 2.78]}}]}